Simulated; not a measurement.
{"formula": "NaBiCr2O8", "space_group": "I-4m2", "property": "Bader charges", "method": {"name": "r²SCAN, with Bader's analysis of the density", "program": "our DFT code", "known_error": "In our tests on over 100 crystals, our DFT code's and VASP's mean charges of an element differed by 0.01 e in the median, and by about 0.3 e at most, in perchlorates, where our DFT code's match a calculation with all the electrons."}, "notes": ["A Bader charge is not an oxidation state: in a salt it's usually smaller, and in an alloy it also counts how the atoms share the space.", "Our own script averages the atoms' charges, and gives any maximum of the density on a bond between two like atoms of a non-metal or metalloid to those atoms.", "The values leave out spin–orbit coupling.", "The remaining notes are on the crystal's structure and ground state.", "With spin–orbit coupling a gap in r²SCAN is usually too narrow, so it needn't be nearer the real one than the gap without."], "structure": {"cell": {"a": 7.255, "c": 6.282}, "sites": [["Na", "2a", 0, 0, 0], ["Bi", "2c", 0, 0.5, 0.25], ["Cr", "2b", 0, 0, 0.5], ["Cr", "2d", 0, 0.5, 0.75], ["O", "8i", 0.1821, 0, 0.6547], ["O", "8i", 0.3226, 0, 0.0868]], "relaxed_in": "r²SCAN", "starting_structure": "a calculated one, made by putting other elements into a structure from the Materials Project or the Crystallography Open Database and relaxing it with the learned potential PET-OMat"}, "values": {"mean_charges_e": {"Na": 0.9, "Bi": 2.2, "Cr": 2.19, "O": -0.94}, "mean_basin_volumes_Å3": {"Na": 8.0, "Bi": 16.1, "Cr": 7.1, "O": 15.9}}, "ground_state": {"method": "r²SCAN", "program": "our DFT code", "energy_above_hull_meV_per_atom": 0, "magnetic_order": "none"}, "notes_on_the_results": {"notes": ["The remaining notes are on the crystal's structure and ground state.", "Without spin–orbit coupling, a wide gap in r²SCAN of an oxide of Bi is typically within about 10% of the measured edge of absorption."]}, "run_times": {"this_property": ["Our DFT code, r²SCAN single point with Bader charges (12 atoms, 6×6×6 k-mesh): 18 s on 4 vCPUs (Intel Xeon)."]}}